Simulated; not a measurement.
{"material": "amorphous SiO₂/largely crystalline HfO₂ with an oxide layer of Pr, at 3.6×10¹⁴ cations/cm²", "family": "thinner and thicker dipole layers between amorphous silica and largely crystalline hafnia", "design": {"dopant": "Pr", "codopant": null, "share": 50, "cations": 4}, "added_cations_1e14_per_cm2": {"Pr": 3.63}, "method": "Learned potentials made this structure. NEP89 quenched the two films, and PET-MAD relaxed them, and then, with every mass set to 25 u, melted the middle of the stack at 5000 K, held it at 3200 K for 4.5 ps, cooled it to 1400 K in 9 ps and then to 100 K, and relaxed it. r²SCAN in our DFT code at 500 eV (PAW, Γ point, dipole correction) then relaxed it for up to 12 steps, towards 0.12 eV/Å. Atoms tagged 0 stayed where the potentials put them, and those tagged 2 moved as one body. The undoped stacks' and crystalline oxides' values were calculated beforehand in our DFT code, with the same PAW files. A threshold shift is the vacuum step of a blank, which is the same stack with a layer of HfO₂, less this stack's. The learned potential is poor for open 4f shells, so it melted La in place of Pr, and only the DFT relaxation tells the two apart. There Pr is trivalent, with its 4f electrons held in the core, so their levels are left out of the gap. The blank's layer has as many cations as this one. What HSE06 adds to the blank is taken from a blank with eight. No cell was tested for whether bonds still join the silica to the hafnia.", "check_against_measurements": "At this dose the method failed its check. With La, Al and Y, mean shifts from the blank were 0.165 V off, where predicting no shift gives 0.166, though the three came out in the measured order. From the stack with no layer, which wasn't the check's zero, they were 0.05 V off. The measured values were interpolated or scaled from other doses, and the other elements and quantities are unchecked at this one. No measured shift was compared for Pr.", "limits": "There is no silicon channel, gate metal or fixed charge, and the layer was put at the interface by hand. The potentials have no explicit long-range electrostatics. PET-MAD's energies favour large dipoles more than r²SCAN's do, so it probably exaggerates differences between layers. The slab's free faces can set its gap. The melt's height is fixed by an assumed volume for each oxide, which the added thickness mostly repeats.", "note": "This is one small glass. Its step scatters from glass to glass by 0.6 to 1.2 V, depending on the layer, so only the mean of many is a prediction. A state's shares are as our DFT code divides it among the atoms, and another division would give other shares.", "caution": "Some of these results are doubtful; see the notes after them.", "zero_of_the_shifts": "The blank only adds HfO₂ to HfO₂, which should shift nothing, yet its vacuum step lies 0.21 ± 0.05 V from that of the stack with no layer, for an unknown cause. So the zero of these shifts is unsure by about that much, and those from the blank were mostly more negative than the measured ones.", "threshold_shift_of_all_cells_V": {"mean": -0.309, "standard_error": 0.072, "cells": 127, "mean_from_the_stack_with_no_layer": -0.095}, "r2SCAN": {"vacuum_step_hafnia_less_silica_eV": -1.567, "slab_gap_eV": 4.113, "highest_filled_state_shares": {"O": 0.95, "Si": 0.01, "Hf": 0.04, "Pr": 0.0}, "lowest_empty_state_shares": {"O": 0.4, "Si": 0.0, "Hf": 0.6, "Pr": 0.0}, "threshold_shift_V": -0.101, "largest_force_left_eV_per_angstrom": 0.159, "dopants": {"Pr": {"effective_coordination_number": 5.58, "oxygen_bond_angstrom": 2.428, "share_of_its_oxygens_on_Si": 0.55, "share_of_its_oxygens_on_Hf": 0.55}}, "Si_O_Si_bridges": 43, "oxygens_on_one_Si": 10, "O_O_bonds": 0}, "structure_from_the_learned_potentials": {"cell_angstrom": [10.5, 10.5, 28.0], "elements": "O O O Si O O Si O O Si Si Si O O Si Si O Si O Si O Si Si Si O O Si O Si O O O Si Si O O Si O O Si O O Si O O O O O O O O O O Si O Si Si O O Si O O O O O O O O Si O O O O O O O Hf Hf Hf Hf Hf Hf O Hf O Hf O O O O Hf O Hf O O O Hf O O Hf O O O O O O Hf Hf O O O O Hf Hf O O O O O O O O O O Hf O O O O O Hf Hf Hf Hf O Hf O Hf O O O O O Hf Pr O Pr O O Pr O Pr O O", "tags": "1001000010000011101111011111001000101000010000101111001100011000011101012112222121111112122211222211221111112121212121112122212122112222121212211111111111", "positions_angstrom": [[3.829, 2.543, 13.628], [1.394, 6.51, 7.707], [8.62, 4.161, 5.449], [1.316, 6.0, 10.697], [8.257, 10.079, 8.989], [5.277, 7.773, 5.921], [3.845, 8.242, 6.489], [9.301, 0.424, 6.888], [4.585, 8.374, 10.45], [4.896, 7.31, 9.2], [1.675, 0.043, 9.075], [8.517, 4.153, 8.577], [9.757, 8.275, 7.621], [2.667, 0.768, 8.038], [8.626, 9.543, 10.525], [6.715, 1.312, 11.486], [3.753, 0.126, 14.488], [6.628, 7.547, 6.775], [4.474, 5.76, 9.666], [1.098, 10.289, 11.798], [4.143, 2.977, 10.222], [10.05, 5.657, 13.273], [4.367, 3.67, 6.492], [3.425, 8.124, 11.596], [10.173, 9.787, 11.104], [7.49, 2.403, 12.363], [7.984, 6.367, 10.941], [9.915, 4.205, 14.032], [2.022, 5.938, 6.324], [6.277, 7.185, 8.342], [7.591, 10.416, 11.402], [3.202, 4.806, 6.358], [3.911, 0.792, 7.027], [8.727, 9.536, 7.539], [6.4, 1.936, 9.989], [3.847, 7.892, 8.093], [4.731, 1.173, 13.743], [3.892, 2.138, 6.069], [4.679, 3.568, 8.081], [0.535, 7.675, 8.427], [0.061, 2.708, 6.618], [5.319, 0.848, 12.258], [7.195, 4.681, 6.12], [7.486, 8.92, 6.707], [1.434, 8.998, 8.671], [0.747, 5.16, 5.607], [8.697, 6.056, 12.444], [3.81, 9.864, 6.246], [0.225, 6.839, 9.816], [8.418, 7.92, 10.545], [4.107, 7.772, 12.99], [4.675, 9.786, 16.952], [7.202, 4.192, 7.658], [10.064, 4.243, 6.269], [0.706, 5.604, 12.144], [3.689, 4.538, 10.47], [5.148, 2.332, 9.01], [7.341, 6.294, 6.058], [0.371, 0.977, 8.874], [4.065, 4.184, 13.634], [2.075, 0.318, 10.592], [2.702, 7.331, 5.735], [9.688, 4.899, 7.72], [8.979, 2.593, 8.694], [5.714, 4.137, 5.642], [2.072, 4.693, 10.092], [3.758, 4.716, 12.11], [8.337, 5.105, 9.916], [9.943, 1.676, 7.742], [2.933, 4.623, 14.749], [5.21, 1.019, 8.023], [2.509, 7.012, 10.89], [10.052, 0.874, 22.551], [6.349, 7.399, 17.817], [1.433, 1.73, 16.741], [1.302, 3.268, 20.535], [3.055, 4.685, 21.016], [1.302, 2.022, 22.122], [8.308, 7.267, 22.126], [9.964, 5.676, 16.327], [6.554, 4.686, 21.015], [8.302, 3.023, 18.493], [4.332, 2.073, 16.689], [8.175, 8.532, 18.396], [8.795, 6.76, 17.616], [3.101, 0.686, 17.31], [3.755, 7.096, 15.759], [8.314, 8.516, 20.543], [5.578, 4.562, 14.02], [1.304, 5.795, 20.735], [10.055, 9.931, 21.029], [1.306, 8.517, 20.542], [1.248, 3.189, 18.377], [3.21, 7.166, 18.374], [10.058, 8.563, 22.505], [3.054, 8.565, 22.499], [8.303, 2.02, 22.121], [3.052, 3.317, 22.491], [4.946, 4.815, 17.014], [6.865, 5.61, 17.1], [10.053, 3.316, 22.496], [4.803, 0.547, 20.732], [10.091, 9.327, 18.746], [6.471, 8.926, 14.864], [7.634, 5.841, 15.291], [1.038, 6.845, 17.067], [4.761, 8.443, 18.46], [2.962, 5.593, 16.727], [4.805, 5.799, 20.728], [9.922, 1.752, 18.385], [6.551, 3.316, 22.486], [2.908, 4.445, 18.643], [3.052, 9.933, 21.025], [6.403, 10.352, 16.036], [3.058, 6.122, 22.544], [6.703, 4.498, 18.896], [8.306, 0.543, 20.736], [10.103, 4.328, 18.94], [1.434, 9.678, 16.777], [9.587, 1.544, 15.415], [3.053, 0.877, 22.547], [6.531, 9.613, 18.967], [1.301, 0.545, 20.738], [4.801, 3.273, 20.532], [6.553, 9.934, 21.024], [6.623, 2.045, 18.057], [6.555, 6.123, 22.543], [3.022, 1.923, 18.841], [8.309, 3.267, 20.534], [8.306, 5.796, 20.732], [10.158, 0.455, 16.906], [4.84, 3.136, 18.281], [4.802, 2.022, 22.116], [4.806, 7.269, 22.122], [10.054, 6.121, 22.548], [10.055, 4.682, 21.02], [8.287, 9.929, 16.883], [1.305, 7.268, 22.127], [6.095, 1.341, 14.704], [6.556, 8.565, 22.496], [3.007, 9.699, 18.896], [4.804, 8.521, 20.54], [6.551, 0.876, 22.545], [1.463, 8.324, 18.366], [1.167, 2.585, 14.489], [2.139, 9.05, 12.236], [7.669, 3.259, 14.378], [6.466, 6.459, 11.371], [1.053, 4.346, 16.617], [2.628, 8.621, 14.661], [10.394, 6.613, 14.548], [6.237, 6.922, 13.62], [0.944, 0.743, 13.057], [8.457, 4.123, 16.828]]}, "structure_after_r2SCAN": {"cell_angstrom": [10.5, 10.5, 28.0], "elements": "O O O Si O O Si O O Si Si Si O O Si Si O Si O Si O Si Si Si O O Si O Si O O O Si Si O O Si O O Si O O Si O O O O O O O O O O Si O Si Si O O Si O O O O O O O O Si O O O O O O O Hf Hf Hf Hf Hf Hf O Hf O Hf O O O O Hf O Hf O O O Hf O O Hf O O O O O O Hf Hf O O O O Hf Hf O O O O O O O O O O Hf O O O O O Hf Hf Hf Hf O Hf O Hf O O O O O Hf Pr O Pr O O Pr O Pr O O", "tags": "1001000010000011101111011111001000101000010000101111001100011000011101012112222121111112122211222211221111112121212121112122212122112222121212211111111111", "positions_angstrom": [[3.788, 2.585, 13.574], [1.394, 6.51, 7.707], [8.62, 4.161, 5.449], [1.312, 5.897, 10.56], [8.257, 10.079, 8.989], [5.277, 7.773, 5.921], [3.845, 8.242, 6.489], [9.301, 0.424, 6.888], [4.528, 8.371, 10.435], [4.896, 7.31, 9.2], [1.675, 0.043, 9.075], [8.517, 4.153, 8.577], [9.757, 8.275, 7.621], [2.667, 0.768, 8.038], [8.607, 9.531, 10.504], [6.715, 1.282, 11.435], [3.672, 0.118, 14.396], [6.628, 7.547, 6.775], [4.474, 5.753, 9.61], [1.083, 10.228, 11.777], [4.137, 2.937, 10.204], [10.074, 5.716, 13.074], [4.367, 3.67, 6.492], [3.393, 8.035, 11.56], [10.148, 9.762, 11.099], [7.614, 2.328, 12.232], [7.956, 6.4, 10.843], [9.942, 4.354, 13.999], [2.022, 5.938, 6.324], [6.277, 7.185, 8.342], [7.513, 10.331, 11.376], [3.202, 4.806, 6.358], [3.911, 0.792, 7.027], [8.727, 9.536, 7.539], [6.419, 1.941, 9.952], [3.847, 7.892, 8.093], [4.694, 1.18, 13.683], [3.892, 2.138, 6.069], [4.679, 3.568, 8.081], [0.535, 7.675, 8.427], [0.061, 2.708, 6.618], [5.274, 0.898, 12.177], [7.195, 4.681, 6.12], [7.486, 8.92, 6.707], [1.434, 8.998, 8.671], [0.747, 5.16, 5.607], [8.688, 6.123, 12.338], [3.81, 9.864, 6.246], [0.213, 6.813, 9.785], [8.443, 7.917, 10.438], [4.095, 7.652, 12.949], [4.893, 9.837, 16.68], [7.202, 4.192, 7.658], [10.064, 4.243, 6.269], [0.65, 5.347, 11.934], [3.687, 4.511, 10.355], [5.148, 2.332, 9.01], [7.341, 6.294, 6.058], [0.371, 0.977, 8.874], [4.14, 4.223, 13.467], [2.064, 0.293, 10.601], [2.702, 7.331, 5.735], [9.688, 4.899, 7.72], [8.979, 2.593, 8.694], [5.714, 4.137, 5.642], [2.092, 4.641, 9.898], [3.698, 4.71, 11.982], [8.323, 5.101, 9.897], [9.943, 1.676, 7.742], [3.12, 4.885, 14.567], [5.21, 1.019, 8.023], [2.48, 6.925, 10.894], [10.211, 0.639, 22.118], [6.58, 7.14, 17.808], [1.559, 1.655, 16.285], [1.461, 3.032, 20.102], [3.214, 4.45, 20.584], [1.461, 1.787, 21.69], [8.467, 7.032, 21.693], [10.192, 5.593, 15.954], [6.713, 4.451, 20.583], [8.503, 2.827, 18.051], [4.382, 2.102, 16.273], [8.346, 8.403, 18.017], [9.04, 6.667, 17.222], [3.248, 0.565, 16.82], [4.142, 7.308, 15.979], [8.473, 8.281, 20.111], [5.682, 4.535, 13.731], [1.463, 5.56, 20.303], [10.214, 9.696, 20.596], [1.465, 8.281, 20.11], [1.405, 2.987, 17.975], [3.245, 6.942, 18.28], [10.217, 8.328, 22.073], [3.213, 8.33, 22.066], [8.462, 1.785, 21.688], [3.211, 3.082, 22.059], [5.148, 4.758, 16.712], [7.091, 5.492, 16.857], [10.212, 3.081, 22.064], [4.962, 0.311, 20.3], [10.272, 9.179, 18.409], [6.681, 8.962, 14.763], [7.662, 5.786, 15.014], [1.344, 6.823, 16.525], [4.848, 8.207, 17.896], [3.173, 5.562, 16.589], [4.964, 5.564, 20.295], [10.138, 1.575, 18.033], [6.71, 3.081, 22.054], [3.122, 4.246, 18.268], [3.211, 9.698, 20.592], [6.644, 10.45, 15.934], [3.218, 5.887, 22.112], [6.857, 4.169, 18.494], [8.465, 0.308, 20.304], [10.261, 4.138, 18.531], [1.55, 9.597, 16.381], [9.596, 1.609, 15.165], [3.212, 0.641, 22.115], [6.692, 9.506, 18.474], [1.46, 0.309, 20.305], [4.96, 3.038, 20.1], [6.712, 9.699, 20.592], [6.876, 1.834, 17.357], [6.714, 5.888, 22.111], [3.152, 1.73, 18.413], [8.468, 3.032, 20.102], [8.465, 5.561, 20.3], [10.302, 0.369, 16.47], [4.986, 3.011, 17.864], [4.961, 1.787, 21.684], [4.966, 7.034, 21.69], [10.213, 5.886, 22.116], [10.214, 4.447, 20.588], [8.556, 9.825, 16.549], [1.464, 7.033, 21.694], [6.116, 1.343, 14.538], [6.715, 8.33, 22.064], [3.135, 9.51, 18.427], [4.964, 8.286, 20.108], [6.71, 0.641, 22.112], [1.6, 8.208, 18.006], [1.206, 2.641, 14.213], [2.117, 8.969, 12.203], [7.674, 3.264, 14.219], [6.44, 6.544, 11.258], [1.237, 4.267, 16.318], [2.586, 8.421, 14.545], [10.568, 6.744, 14.228], [6.316, 7.015, 13.532], [0.934, 0.664, 13.045], [8.659, 4.067, 16.494]]}, "notes_on_the_results": {"known_limit": "Where our DFT code holds a lanthanide's 4f shell in the core, it uses pslibrary's PAW files with an added f projector. That projector was set by agreement with VASP, so a repeat in VASP isn't wholly independent. "}, "run_times": ["melt and quench of 2 cells with the learned potential PET-MAD, 64 runs (154 atoms): 2,975 to 7,373 s each on 4 vCPUs (AMD EPYC, Intel Xeon).", "r²SCAN relaxation in our DFT code, 128 runs (154 atoms): 126 to 710 s each on 16 vCPUs (AMD EPYC, Intel Xeon).", "HSE06 single point in our DFT code, 4 runs (154 atoms): 412 to 942 s each on 16 vCPUs (AMD EPYC, Intel Xeon)."]}